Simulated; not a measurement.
{"formula": "NbFe5", "space_group": "F-43m", "property": "magnetic moments under pressure", "method": {"name": "r²SCAN, from cells of slightly less and more volume with the shape and atoms relaxed, at 0 K", "program": "dft", "known_error": "In our tests of r²SCAN on three strongly magnetic metals, the net moment's fall with pressure was within 12% of the measured one in two of them, but three times too small in YFe₂, and in 29 crystals whose d ln m/d ln V was 1 or more, another meta-GGA found no magnetic order in half, and typically differed by a factor of two in the rest."}, "notes": ["The remaining notes are on the crystal's structure and ground state.", "r²SCAN can give a metal moments that are too large, or that the real one lacks, and can choose the wrong order."], "values": {"log_moment_slope_with_log_volume": 0.9, "hydrostatic_bulk_modulus_GPa": 171}, "structure": {"cell": {"a": 6.763}, "sites": [["Nb", "4a", 0, 0, 0], ["Fe", "4c", 0.25, 0.25, 0.25], ["Fe", "16e", 0.6246, 0.6246, 0.6246]], "relaxed_in": "r²SCAN", "starting_structure": "a calculated one from the Alexandria database"}, "ground_state": {"method": "r²SCAN", "program": "dft", "energy_above_hull_meV_per_atom": 0, "magnetic_order": "ferrimagnetic"}, "notes_on_the_results": {"notes": ["With 2% less and more volume (steps of 0.02 in ln V), and the shape and atoms relaxed, in the same magnetic order, the pressure changes by +3.60 and −3.23 GPa, which is a bulk modulus of 171 GPa.", "The integral of the spin density's size, which is 2.54 μB per atom, changes by −1.79% when squeezed and by +1.81% when stretched, so d ln m/d ln V is 0.90. The net moment changes by −0.127 and +0.141 μB per formula unit."]}, "run_times": {"this_property": ["r²SCAN relaxation in a fixed cell, 3 runs (6 atoms, 11×11×11 k-mesh, spin-polarised, 1 step): 8 s each on 16 vCPUs (AMD EPYC), summing to 24 s."]}}